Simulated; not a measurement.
{"formula": "TiTaO4", "space_group": "Cmm2", "property": "altermagnetism and spin splitting", "method": {"name": "r²SCAN+U (U = 1.4 eV on Ti)", "program": "dft", "known_error": "Its classing of a given order agreed with a second analysis for all 137 antiferromagnets in our tests, so it is as sure as the calculated order and structure."}, "notes": ["These values belong to the calculated collinear order, which may well not be the real one, and another order would have others.", "The values leave out spin–orbit coupling.", "The remaining notes are on the crystal's structure and ground state.", "r²SCAN+U can choose the wrong magnetic order, or give one to a crystal that really has none.", "A U can give moments to a compound with one d electron that really has none, as it does the metal SrVO₃, and VO₂, whose ions really pair."], "caution": "The crystal's structure or ground state is in some doubt; see the notes after the results.", "values": {"is_altermagnet": false, "largest_spin_moment_within_a_sphere_μB": 0.68}, "structure": {"cell": {"a": 6.649, "b": 6.706, "c": 9.225}, "sites": [["Ti", "2a", 0, 0, 0], ["Ti", "2a", 0, 0, 0.3238], ["Ti", "2b", 0, 0.5, 0.4941], ["Ta", "2a", 0, 0, 0.6552], ["Ta", "2b", 0, 0.5, 0.1708], ["Ta", "2b", 0, 0.5, 0.8311], ["O", "4d", 0.1999, 0, 0.8224], ["O", "4d", 0.2003, 0, 0.5033], ["O", "4d", 0.2051, 0, 0.1549], ["O", "4e", 0, 0.2991, 0.3221], ["O", "4e", 0, 0.2977, 0.6703], ["O", "4e", 0, 0.3103, 0.9923]], "relaxed_in": "r²SCAN+U (U = 1.4 eV on Ti)", "starting_structure": "a guess, made by putting other elements into another crystal's structure, and relaxing or resizing it with learned potentials"}, "ground_state": {"method": "r²SCAN+U", "program": "dft", "energy_above_hull_meV_per_atom": 9, "magnetic_order": "antiferromagnetic", "kind_of_order_is_decided_in_this_method": false}, "notes_on_the_results": {"notes": ["In the calculated order, spins are parallel out to 2.99 Å, and opposed in half of the Ti2–Ti3 pairs at 3.68 Å and in half at 3.70 Å. An element's sites are numbered as they come in the structure. The real crystal's pattern can be another.", "It isn't an altermagnet, since a translation takes one spin's atoms to the other's, which makes the two spins' bands the same at every k-point. None of the orders that were searched is one.", "The remaining notes are on the crystal's structure and ground state.", "The crystal lies 9 meV per atom above another structure of this formula, one from the Materials Project in space group I4_1md.", "The magnetic order is undecided, since the lowest states are too close to rank with confidence.", "The gap depends on the order: in r²SCAN+U and on the same k-points, another state, with a net moment of 1.0 μB per formula unit, has a gap that is 0.29 eV narrower."]}}